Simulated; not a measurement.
{"formula": "Na4Sc3US8", "space_group": "R-3m", "property": "Bader charges", "method": {"name": "r²SCAN, with Bader's analysis of the density", "program": "our DFT code", "known_error": "In our tests on over 100 crystals, our DFT code's and VASP's mean charges of an element differed by 0.01 e in the median, and by about 0.3 e at most, in perchlorates, where our DFT code's match a calculation with all the electrons."}, "notes": ["A Bader charge is not an oxidation state: in a salt it's usually smaller, and in an alloy it also counts how the atoms share the space.", "Our own script averages the atoms' charges, and gives any maximum of the density on a bond between two like atoms of a non-metal or metalloid to those atoms.", "Electrons between the atoms, as in an electride, count as an atom's unless the density has a maximum there.", "The values leave out spin–orbit coupling.", "The remaining notes are on the crystal's structure and ground state.", "A partly filled 5f shell has several states in r²SCAN, and a calculation can end in one that is up to 0.1 eV per atom above the lowest, with another gap and another ranking of the magnetic orders.", "The ground state's moments on uranium are the spins alone, without the orbital moments that spin–orbit coupling brings. The real moments on uranium, and their order, may be quite different, or they may vanish.", "r²SCAN puts the filled 5f levels of uranium too high and the empty ones too low, which can close a gap, and then makes its magnetic order unreliable.", "r²SCAN can give a metal moments that are too large, or that the real one lacks, and can choose the wrong order."], "caution": "The crystal's structure or ground state is in some doubt; see the notes after the results.", "structure": {"cell": {"a": 7.676, "c": 19.786}, "sites": [["Na", "3a", 0, 0, 0], ["Na", "9e", 0.5, 0, 0], ["Sc", "9d", 0.5, 0, 0.5], ["U", "3b", 0, 0, 0.5], ["S", "6c", 0, 0, 0.2387], ["S", "18h", 0.1597, 0.8403, 0.0922]], "relaxed_in": "r²SCAN", "starting_structure": "a calculated one from the Alexandria database"}, "values": {"mean_charges_e": {"Na": 0.86, "Sc": 1.86, "U": 1.99, "S": -1.38}, "mean_basin_volumes_Å3": {"Na": 9.1, "Sc": 10.4, "U": 19.9, "S": 31.1}}, "ground_state": {"method": "r²SCAN", "program": "our DFT code", "energy_above_hull_meV_per_atom": 19, "magnetic_order": "ferromagnetic", "kind_of_order_is_decided_in_this_method": false}, "notes_on_the_results": {"notes": ["The remaining notes are on the crystal's structure and ground state.", "The magnetic order is undecided, since the lowest states are too close to rank with confidence.", "The ground state's bands, in r²SCAN, touch or overlap only slightly, and that functional can close a real gap."]}, "run_times": {"this_property": ["Our DFT code, r²SCAN single point with Bader charges (16 atoms, 784 k-points, spin-polarised): 1.7 min on 16 vCPUs (Intel Xeon)."]}}